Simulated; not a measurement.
{"formula": "ZnAlVO4", "space_group": "Imma", "property": "refractive index and optical absorption", "method": {"name": "r²SCAN+U by independent particles, moved to HSE06's gap, without excitons, local fields, phonons or spin–orbit coupling", "program": "dft", "known_error": "We have no test on magnets, and in our tests on 54 other crystals with direct gaps over 1.2 eV, it missed the refractive index measured below the gap by 3% on average."}, "notes": ["The onsets share the error of HSE06's gap. In our tests on seven magnetic oxides of Ti or V, HSE06's gap was 0.9 to 2.2 eV wider than the measured one.", "The remaining notes are on the crystal's structure and ground state.", "In our tests on oxides, the gap in r²SCAN with a U missed measured ones by 0.5 eV on average, and was about as often too wide as too narrow.", "r²SCAN+U can choose the wrong magnetic order, or give one to a crystal that really has none."], "caution": "Some of these results are doubtful; see the notes after them.", "values": {"refractive_index_at_long_wavelengths": 1.94, "electronic_permittivity": 3.75, "refractive_index_at_589_nm": 2.0, "refractive_index_at_589_nm_by_polarisation": {"along a": 1.95, "along b": 2.13, "along c": 1.9}, "birefringence_at_long_wavelengths": 0.146, "birefringence_at_589_nm": 0.223, "abbe_number": 13, "onset_of_direct_absorption_at_1_per_μm_eV": 2.89, "onset_above_band_gap_eV": 0.13, "onset_of_direct_absorption_at_10_per_μm_eV": 2.91, "direct_absorption_at_589_nm_per_μm": 0, "efficiency_of_an_ideal_solar_cell_0.5_μm_thick_by_direct_absorption_percent": 5.5}, "structure": {"cell": {"a": 5.744, "b": 5.838, "c": 8.394}, "sites": [["Zn", "4e", 0, 0.25, 0.6273], ["Al", "4c", 0.25, 0.25, 0.25], ["V", "4a", 0, 0, 0], ["O", "8h", 0, 0.0316, 0.2436], ["O", "8i", 0.2341, 0.25, 0.0213]], "relaxed_in": "r²SCAN+U (U = 1 eV on V)", "starting_structure": "a calculated one from the Alexandria database"}, "ground_state": {"method": "r²SCAN+U", "program": "dft", "energy_above_hull_meV_per_atom": 20, "magnetic_order": "antiferromagnetic"}, "notes_on_the_results": {"notes": ["Every transition is moved up by 1.52 eV, which makes the least direct gap 2.89 eV, as in HSE06. The band gap in HSE06 is 2.76 eV, and without phonons nothing is absorbed between the two.", "The transition across r²SCAN+U's least direct gap is forbidden or nearly so: its Kane energy 2|p|²/m is under 0.01 eV. No transition at that point up to 3.0 eV higher has a mean Kane energy of 1 eV. But absorption is strong just above that gap, so the transition across the least direct gap doesn't describe the edge.", "Some polarisation reaches 1 per μm at 2.89 eV, but from 4.00 to 4.65 eV none does, and only at 4.89 eV do they all. By axis, it is first reached at 2.89 eV along a, 2.89 eV along b and 4.67 eV along c. In between, the strongest absorption falls back to 0.19 per μm, at 4.08 eV.", "Up to 10 eV, the mean ε₂, smoothed by 0.1 eV, has peaks of 1.3 at 3.0 eV and 5.0 at 8.9 eV.", "Sunlight (AM1.5G) offers 3.4 mA/cm² above the band gap of 2.76 eV, of which a film 500 nm thick on a mirror, with no reflection at its front, absorbs 2.4 by direct transitions. With only the radiative loss of a perfect absorber with that gap, a film's efficiency would be 5.5%. That is as uncertain as the absorption near the edge.", "The shift exceeds the gap that it corrects, so the strength of the absorption near the edge is uncertain. Where that absorption is strong, the index is uncertain too, even at long wavelengths. In a magnet one shift for all transitions is crude, and those within an ion's own shell, which colour many such crystals, are missing. Its magnetic order, with its orbitals, has less symmetry than the given structure, and so adds to any difference between polarisations. Domains, or warmth, would average that part out.", "The order of its spins splits polarisations that the given structure makes alike, so the spread of the onsets is unsure, and the birefringence may owe something to that order.", "A weaker band lies below the main absorption, and the onset at 1 per μm may be either's."]}, "run_times": {"this_property": ["HSE06 single point with band energies (28 atoms, 24 k-points, bands at 4 k-points, spin-polarised): 75 s on 16 vCPUs (AMD EPYC).", "r²SCAN+U single point with independent-particle optics, 2 runs (28 atoms, 150 k-points, spin-polarised): 2.1 min (1 k-point for the optics, 54 empty bands) and 21 min (89 empty bands, k·p interpolation between the k-points) on 16 vCPUs (AMD EPYC).", "Together these used 6.4 vCPU-hours."]}}